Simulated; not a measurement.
{"material": "amorphous Si₆₄Li₁₉Mg₁₇ oxide", "family": "silicate glasses and oxynitrides", "design": {"base": "Si", "second": "Li", "second_percent": 19, "third": "Mg", "third_percent": 17, "fourth": null, "fourth_percent": 0, "nitrogen": 0}, "nominal_atomic_percent": {"Li": 7.47, "Mg": 6.68, "O": 60.71, "Si": 25.15}, "method": "One cell of this glass, which learned potentials quenched from the melt and DFT then relaxed. One cell's values scatter about the glass's. Springs kept the hot anions from pairing. So fast a quench leaves more disorder than a real glass has, and the composition may really crystallise or unmix. VASP then calculated the cells in r²SCAN+rVV10 at one k-point, without spin. A cell counts as relaxed if no force is over 0.15 eV/Å. A learned potential proposes how the ions follow a strain or a field, and directions in which it slides are pinned. That can leave one cell's modulus a fifth too high. The moduli are Voigt's averages, an upper bound. Neighbours are counted within 1.32 times the cation's usual distance to its three nearest anions, and their means are over the cations. The mean bond length averages each kind of bond's median. The formation energy is from the elements' crystals and molecules, whose runs had their own cutoff and k-meshes, with no correction. The electrons' responses are plain r²SCAN's. The spectrum is of independent electrons on a finer mesh, with the empty bands raised by HSE06's shift. Tauc's line is fitted where α is 30,000 to 200,000 per cm, and no gap is given where it ends well below the cells' lowest transitions. The index is at 633 nm, from ε∞ in a finite field, with that spectrum's dispersion.", "check_against_measurements": {"summary": "Against measurements on dense films and bulk glasses of oxides and oxynitrides, this method's mean error, and its root-mean-square error in a change, were: density 1% low and 5% (45 cases); Young's modulus 18% low and 21% (29 cases); index 1% high and 3% (34 cases); dielectric constant κ 3% low and 37% (76 cases); Tauc gap 13% low and 23% (31 cases, and 1 with no value). Over amorphous materials of all sorts, they were 1% high and 2% for 50 bond lengths, and 1% high and 13% for 53 coordination numbers. No formation energy or thermal conductivity was compared.", "properties": {"density": {"bar": "met", "least_change_taken_as_resolved": "12%"}, "Young's modulus": {"bar": "missed, with an error in a change of 21% (23% among films), against a bar of 11% and 64% for predicting no change", "least_change_taken_as_resolved": "26%"}, "refractive index": {"bar": "missed, with an error in a change of 4.1% among films, against a bar of 3.5% and 19% for predicting no change", "least_change_taken_as_resolved": "7%"}, "dielectric constant κ": {"bar": "missed, with an error in a change of 37% (45% among films), against a bar of 15% and 90% for predicting no change", "least_change_taken_as_resolved": "57%"}, "Tauc gap": {"bar": "missed, with an error in a change of 23%, against a bar of 9% and 39% for predicting no change", "least_change_taken_as_resolved": "26%"}, "mean bond length": {"bar": "missed, with an error in a change of 2.7% among films, against a bar of 2% and 22% for predicting no change", "least_change_taken_as_resolved": "4%"}, "mean coordination number": {"bar": "missed, with an error in a change of 13% (15% among films), against a bar of 10% and 69% for predicting no change", "least_change_taken_as_resolved": "17%"}}}, "atoms_in_the_cell": {"Li": 8, "Mg": 6, "O": 62, "Si": 26}, "density_g_per_cm3": 2.389, "youngs_modulus_gpa": 70.339, "mean_coordination": 3.95, "mean_bond_length_angstrom": 1.746, "formation_energy_ev_per_atom": -2.884, "static_dielectric_constant": 5.231, "refractive_index": 1.522, "tauc_gap_ev": 6.328, "bulk_modulus_gpa": 45.282, "shear_modulus_gpa": 28.337, "electronic_dielectric_constant": 2.288, "hse06_gap_between_levels_at_gamma_ev": 5.609, "failures": [], "structure_from_the_learned_potential": {"cubic_cell_side_angstrom": 11.038, "positions_angstrom": {"Li": [[5.007, 10.467, 3.627], [8.756, 0.528, 6.242], [8.115, 6.205, 6.05], [7.541, 1.044, 3.202], [3.711, 7.723, 8.132], [10.288, 1.845, 10.496], [5.817, 5.891, 9.135], [0.708, 9.192, 8.055]], "Mg": [[4.941, 9.904, 1.155], [0.875, 2.061, 5.686], [7.12, 2.84, 5.908], [3.617, 10.736, 6.731], [2.628, 2.058, 0.111], [5.683, 3.074, 9.753]], "O": [[8.429, 9.692, 5.779], [9.013, 0.634, 10.796], [10.36, 9.576, 3.665], [10.309, 1.522, 2.812], [1.062, 0.176, 4.733], [9.082, 5.912, 8.705], [9.751, 4.184, 2.54], [9.99, 8.4, 8.266], [7.309, 1.282, 7.108], [5.478, 7.533, 8.249], [2.897, 4.102, 6.381], [4.973, 8.687, 2.686], [10.688, 7.037, 10.383], [0.061, 6.148, 3.896], [2.043, 0.992, 7.062], [3.801, 4.554, 4.049], [1.358, 4.767, 2.185], [2.707, 2.709, 9.043], [9.336, 3.318, 8.693], [0.759, 2.042, 0.624], [5.218, 2.906, 5.583], [10.692, 9.731, 6.413], [1.192, 8.378, 4.917], [4.816, 0.605, 7.871], [4.479, 4.616, 9.366], [6.88, 10.094, 0.346], [8.334, 2.502, 4.261], [5.833, 6.008, 3.111], [5.862, 9.138, 6.1], [7.035, 4.384, 9.36], [3.581, 10.759, 4.722], [9.002, 9.133, 1.506], [0.374, 8.126, 1.612], [6.94, 1.583, 1.186], [7.864, 7.8, 7.171], [7.144, 8.021, 4.077], [4.546, 2.388, 0.221], [1.363, 8.958, 10.196], [8.245, 8.01, 10.223], [0.278, 1.763, 8.847], [2.075, 6.703, 0.386], [6.596, 1.176, 9.68], [6.905, 7.631, 1.371], [2.689, 2.225, 4.677], [3.92, 9.535, 10.669], [2.307, 4.19, 10.919], [3.904, 5.301, 1.582], [7.906, 4.48, 6.785], [2.275, 0.372, 9.768], [5.496, 3.336, 2.477], [4.741, 0.624, 2.155], [6.852, 9.95, 8.351], [2.055, 5.308, 8.528], [1.207, 6.173, 6.271], [9.898, 7.34, 5.803], [2.778, 9.388, 8.122], [2.028, 0.938, 2.536], [0.474, 3.715, 7.11], [0.159, 10.615, 1.389], [0.072, 3.46, 4.307], [6.773, 10.705, 4.065], [10.128, 1.749, 6.482]], "Si": [[9.318, 8.621, 6.719], [7.029, 9.431, 4.943], [2.537, 0.694, 4.067], [0.339, 7.019, 5.21], [6.371, 0.482, 8.134], [4.82, 4.785, 2.816], [5.364, 1.97, 1.551], [2.726, 9.795, 9.705], [3.796, 3.401, 5.202], [1.638, 4.837, 7.036], [8.253, 4.529, 8.362], [7.779, 8.711, 0.561], [0.315, 9.773, 4.935], [9.445, 7.316, 9.379], [1.853, 1.405, 8.567], [2.397, 5.29, 1.07], [9.685, 2.842, 3.532], [10.423, 2.622, 7.765], [10.47, 9.363, 2.062], [6.138, 7.606, 2.832], [0.873, 7.744, 0.117], [0.514, 1.072, 1.839], [6.45, 8.571, 7.561], [2.961, 4.286, 9.418], [0.118, 4.72, 3.189], [7.48, 0.617, 10.973]]}}, "structure_relaxed_by_dft": {"cubic_cell_side_angstrom": 11.016, "positions_angstrom": {"Li": [[4.995, 10.434, 3.637], [8.747, 0.51, 6.251], [8.095, 6.196, 6.012], [7.538, 1.054, 3.178], [3.67, 7.67, 8.067], [10.223, 1.916, 10.436], [5.801, 5.881, 9.126], [0.693, 9.24, 8.064]], "Mg": [[4.928, 9.865, 1.165], [0.876, 2.052, 5.664], [7.115, 2.834, 5.9], [3.607, 10.709, 6.704], [2.612, 2.025, 0.128], [5.666, 3.066, 9.733]], "O": [[8.418, 9.678, 5.78], [9.004, 0.629, 10.784], [10.324, 9.553, 3.667], [10.252, 1.531, 2.783], [1.051, 0.197, 4.689], [9.081, 5.893, 8.692], [9.728, 4.201, 2.53], [9.972, 8.39, 8.26], [7.294, 1.281, 7.107], [5.452, 7.518, 8.231], [2.892, 4.096, 6.388], [4.979, 8.653, 2.699], [10.664, 7.02, 10.383], [0.075, 6.146, 3.885], [2.039, 0.981, 7.032], [3.794, 4.557, 4.051], [1.381, 4.748, 2.193], [2.681, 2.699, 9.024], [9.324, 3.296, 8.693], [0.72, 2.052, 0.58], [5.217, 2.918, 5.59], [10.678, 9.728, 6.407], [1.204, 8.383, 4.9], [4.792, 0.595, 7.871], [4.469, 4.596, 9.328], [6.864, 10.065, 0.345], [8.3, 2.524, 4.251], [5.854, 5.976, 3.129], [5.856, 9.13, 6.084], [7.028, 4.368, 9.356], [3.554, 10.736, 4.696], [8.993, 9.115, 1.488], [0.394, 8.109, 1.626], [6.919, 1.561, 1.199], [7.849, 7.781, 7.16], [7.16, 7.995, 4.079], [4.535, 2.372, 0.217], [1.365, 8.938, 10.177], [8.213, 7.985, 10.19], [0.268, 1.735, 8.808], [2.085, 6.683, 0.374], [6.581, 1.171, 9.671], [6.907, 7.596, 1.375], [2.694, 2.232, 4.666], [3.927, 9.505, 10.648], [2.322, 4.163, 10.916], [3.922, 5.303, 1.583], [7.906, 4.466, 6.776], [2.276, 0.361, 9.748], [5.472, 3.311, 2.485], [4.702, 0.608, 2.156], [6.84, 9.927, 8.347], [2.034, 5.299, 8.534], [1.218, 6.172, 6.262], [9.89, 7.33, 5.795], [2.775, 9.363, 8.095], [2.007, 1.01, 2.505], [0.461, 3.716, 7.092], [0.174, 10.594, 1.398], [0.075, 3.45, 4.295], [6.776, 10.678, 4.036], [10.101, 1.752, 6.442]], "Si": [[9.307, 8.605, 6.714], [7.029, 9.411, 4.93], [2.533, 0.713, 4.027], [0.355, 7.019, 5.198], [6.351, 0.478, 8.13], [4.821, 4.772, 2.822], [5.342, 1.953, 1.555], [2.732, 9.766, 9.682], [3.789, 3.403, 5.205], [1.63, 4.834, 7.035], [8.248, 4.515, 8.356], [7.766, 8.683, 0.558], [0.315, 9.772, 4.923], [9.432, 7.298, 9.367], [1.846, 1.388, 8.543], [2.412, 5.278, 1.073], [9.654, 2.856, 3.518], [10.398, 2.61, 7.737], [10.456, 9.343, 2.065], [6.149, 7.571, 2.84], [0.881, 7.727, 0.126], [0.482, 1.094, 1.808], [6.434, 8.554, 7.548], [2.949, 4.267, 9.407], [0.127, 4.719, 3.179], [7.467, 0.606, 10.96]]}}, "run_times": ["melt and quench on the learned potential PET-MAD-S 1.6 (with VASP's single points, to correct its pressure), 6 runs (98 to 104 atoms): 2,556 to 3,080 s each on 4 vCPUs (Intel Xeon).", "r²SCAN+rVV10 relaxation in VASP, 6 runs (98 to 104 atoms): 204 to 648 s each on 16 vCPUs (AMD EPYC, Intel Xeon).", "r²SCAN response to a field in VASP, 4 runs (98 to 102 atoms): 616 to 1,063 s each on 16 vCPUs (AMD EPYC, Intel Xeon).", "r²SCAN response to a field in VASP (again, by damped steps, as the Born charges had missed their sum rule), 3 runs (98 to 102 atoms): 1,027 to 1,929 s each on 16 vCPUs (AMD EPYC, Intel Xeon).", "r²SCAN+rVV10 force constants in VASP, 4 runs (98 to 102 atoms): 356 to 543 s each on 16 vCPUs (AMD EPYC, Intel Xeon).", "r²SCAN+rVV10 elastic constants in VASP, 6 runs (98 to 104 atoms): 788 to 1,278 s each on 16 vCPUs (AMD EPYC, Intel Xeon).", "HSE06 levels in VASP, 4 runs (98 to 102 atoms): 99 to 163 s each on 16 vCPUs (AMD EPYC, Intel Xeon).", "r²SCAN optical spectrum in VASP, 4 runs (98 to 102 atoms): 279 to 637 s each on 16 vCPUs (AMD EPYC, Intel Xeon)."]}